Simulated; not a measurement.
{"formula": "GeSF2", "space_group": "Pnna", "property": "band gap under pressure", "method": {"name": "r²SCAN+rVV10, from cells of slightly less and more volume with the shape and atoms relaxed, at 0 K", "program": "dft", "known_error": "In our tests of r²SCAN on nine mostly stiff crystals without moments, the gap's dE/d ln V was on average 1.0 eV from the measured one and its dE/dP 7 meV per GPa, though a soft crystal's error per GPa can be many times that."}, "notes": ["Its molecules, chains or layers are only weakly bound to one another, so the modulus, and any slope per GPa, is rough.", "The remaining notes are on the crystal's structure and ground state.", "The gap of a halide in r²SCAN+rVV10 is typically 25 to 35% too narrow, by our tests."], "values": {"gap_slope_with_pressure_meV_per_GPa": -140, "gap_slope_with_log_volume_eV": 1.56, "least_direct_gap_slope_with_log_volume_eV": 1.56, "hydrostatic_bulk_modulus_GPa": 11.2}, "structure": {"cell": {"a": 5.794, "b": 4.618, "c": 10.921}, "sites": [["Ge", "4c", 0.25, 0, 0.143], ["S", "4d", -0.0038, 0.25, 0.25], ["F", "8e", 0.0963, 0.7285, 0.4501]], "relaxed_in": "r²SCAN+rVV10", "starting_structure": "a calculated one from the Alexandria database"}, "ground_state": {"method": "r²SCAN+rVV10", "program": "dft", "energy_above_hull_meV_per_atom": 31, "band_gap_eV": 3.42, "magnetic_order": "none"}, "notes_on_the_results": {"notes": ["With 2% less and more volume (steps of 0.02 in ln V), and the shape and atoms relaxed, the pressure changes by +0.25 and −0.20 GPa, which is a bulk modulus of 11.2 GPa. Each 1% of volume changes a by 0.52%, b by 0.28% and c by 0.20%.", "The r²SCAN+rVV10 gap changes by −30 meV when squeezed and by +32 meV when stretched, so dE/d ln V is 1.56 eV and dE/dP is −139.5 meV per GPa.", "The gap stays direct, so the least direct gap has nearly the same slope."]}, "run_times": {"this_property": ["r²SCAN+rVV10 relaxation in a fixed cell, 8 runs (16 atoms, 140 k-points): from 12 s (2 steps) to 20 s (5 steps) on 16 vCPUs (AMD EPYC), summing to 2.0 min.", "r²SCAN+rVV10 single point with band energies, 2 runs (16 atoms, 36 k-points, bands at 22 k-points): 14 s each on 4 vCPUs (AMD EPYC).", "r²SCAN+rVV10 single point with band energies (16 atoms, 36 k-points, bands at 39 k-points): 8 s on 16 vCPUs (AMD EPYC).", "Together these used 36 vCPU-minutes."]}}